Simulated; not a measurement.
{"formula": "Cu9O2(PO4)4(OH)2", "space_group": "P-1", "property": "effective masses", "method": {"name": "r²SCAN without spin–orbit coupling or phonons, as the bare bands' conductivity masses, averaged over each edge's carriers at 300 K", "program": "The DFT code and BoltzTraP2 26.3.1"}, "notes": ["A carrier's mass is the harmonic mean over directions.", "The distance to the next band is the least at one k-point, among the states within 0.1 eV of the edge.", "The moments are held in their order, which a real crystal may have lost at 300 K. Another order, even of nearly the same energy, can halve or double a heavy mass.", "Values are capped at 50 mₑ. A heavier mass is only rough, and the interpolation's noise can make it far too light.", "The remaining notes are on the crystal's structure and ground state.", "r²SCAN can choose the wrong magnetic order, or give one to a crystal that really has none."], "caution": "Some of these results are doubtful; see the notes after them.", "values": {"electron_mass_mₑ": 16, "electron_masses_by_direction_mₑ": {"at 12° from the normal to the ab plane": 12, "at 16° from [1−10]": 17, "at 7° from [110]": 19}, "electron_density_of_states_mass_mₑ": 7.8, "effective_density_of_conduction_states_at_300_K_per_cm3": 5.5e+20, "distance_to_the_next_conduction_band_of_its_spin_eV": 0.0, "hole_mass_mₑ": 15, "hole_masses_by_direction_mₑ": {"at 4° from the normal to the bc plane": 6.6, "along [011]": 23, "at 6° from [01−1]": "over 50"}, "hole_density_of_states_mass_mₑ": 9.3, "effective_density_of_valence_states_at_300_K_per_cm3": 7.1e+20, "distance_to_the_next_valence_band_of_its_spin_eV": 0.0}, "structure": {"cell": {"a": 5.91, "b": 8.181, "c": 8.83, "alpha": 113.6, "beta": 102.41, "gamma": 94.3}, "sites": [["Cu", "1a", 0, 0, 0], ["Cu", "2i", 0.0296, 0.3234, 0.3584], ["Cu", "2i", 0.1784, 0.3962, 0.0526], ["Cu", "2i", 0.3184, 0.2175, 0.6795], ["Cu", "2i", 0.4352, 0.1804, 0.2895], ["H", "2i", 0.1304, 0.0432, 0.3777], ["P", "2i", 0.1995, 0.7532, 0.4067], ["P", "2i", 0.3373, 0.7276, 0.9693], ["O", "2i", 0.0081, 0.8267, 0.3155], ["O", "2i", 0.0819, 0.5981, 0.437], ["O", "2i", 0.1527, 0.5672, 0.9456], ["O", "2i", 0.1648, 0.2422, 0.1665], ["O", "2i", 0.2221, 0.1687, 0.4335], ["O", "2i", 0.2733, 0.9089, 0.0763], ["O", "2i", 0.3314, 0.9059, 0.584], ["O", "2i", 0.3327, 0.7103, 0.7888], ["O", "2i", 0.3671, 0.6744, 0.296], ["O", "2i", 0.415, 0.284, 0.9364]], "relaxed_in": "r²SCAN", "starting_structure": "a measured one from the Crystallography Open Database"}, "ground_state": {"method": "r²SCAN", "program": "dft", "energy_above_hull_meV_per_atom": 0, "magnetic_order": "antiferromagnetic"}, "notes_on_the_results": {"notes": ["Holes: 6.59 mₑ at 4° from the normal to the bc plane, 23.0 along [011] and 790 at 6° from [01−1], with a harmonic mean of 15.3. Their density-of-states mass, with all bands and valleys, is 9.31 mₑ. At the edge's own wavevector, the next band of its spin lies 0.11 eV lower. Among the states within 0.1 eV of the edge, that vertical distance falls to zero.", "The gap of these bands, 1.17 eV, is well under HSE06's, 3.65, but HSE06 can overstate the gaps of such compounds, so either may be the nearer.", "The magnetic cell is twice as large as the crystal's primitive cell. That folds the bands, so the next band can be the same one, brought from another wavevector.", "The remaining notes are on the crystal's structure and ground state.", "Without a U, the gap in r²SCAN of a compound with moments on an open d shell can be several times too narrow."], "on_the_method": {"known_error": "We have no test on magnets or on bands as narrow as its electrons' and holes', whose masses depend strongly on the functional, and whose real carriers often hop as small polarons."}}, "run_times": {"this_property": ["r²SCAN single point with band energies, 10 runs (70 atoms, 56 k-points, spin-polarised): from 1.8 min (bands at 43 k-points) to 4.0 min (bands at 129 k-points) on 16 vCPUs (AMD EPYC), summing to 34 min.", "BoltzTraP2, band interpolation and Boltzmann transport (70 atoms, 32 bands, 343 irreducible k-points): 11 s on 4 vCPUs (AMD EPYC).", "Together these used 9.0 vCPU-hours."]}}